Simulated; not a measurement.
{"formula": "AgGaO2", "space_group": "P6_3/mmc", "property": "band gap under pressure", "method": {"name": "r²SCAN, from cells of slightly less and more volume with the shape and atoms relaxed, at 0 K", "program": "dft", "known_error": "In our tests of r²SCAN on nine mostly stiff crystals without moments, the gap's dE/d ln V was on average 1.0 eV from the measured one and its dE/dP 7 meV per GPa, though a soft crystal's error per GPa can be many times that."}, "notes": ["The remaining notes are on the crystal's structure and ground state.", "r²SCAN puts Cu's and Ag's filled d levels too high, so such a compound's gap is typically 0.8 to 1.5 eV too narrow, and can close."], "values": {"gap_slope_with_pressure_meV_per_GPa": 18.4, "gap_slope_with_log_volume_eV": -2.89, "least_direct_gap_slope_with_log_volume_eV": -4.41, "hydrostatic_bulk_modulus_GPa": 157}, "measured": ["Measured on AgGaO2 (3-layer polytype, R-3m): bulk modulus 169 GPa (powder, synchrotron XRD to 9.7 GPa)."], "structure": {"cell": {"a": 2.984, "c": 12.418}, "sites": [["Ag", "2c", "1/3", "2/3", 0.25], ["Ga", "2a", 0, 0, 0], ["O", "4f", "1/3", "2/3", 0.0808]], "relaxed_in": "r²SCAN", "starting_structure": "a calculated one from the Open Quantum Materials Database"}, "ground_state": {"method": "r²SCAN", "program": "dft", "energy_above_hull_meV_per_atom": 0, "band_gap_eV": 1.13, "magnetic_order": "none"}, "notes_on_the_results": {"notes": ["With 2% less and more volume (steps of 0.02 in ln V), and the shape and atoms relaxed, the pressure changes by +3.27 and −2.99 GPa, which is a bulk modulus of 157 GPa. Each 1% of volume changes a by 0.40% and c by 0.21%.", "The r²SCAN gap changes by +58 meV when squeezed and by −58 meV when stretched, so dE/d ln V is −2.89 eV and dE/dP is 18.4 meV per GPa.", "The least direct gap changes by +89 meV when squeezed and by −88 meV when stretched, so its dE/d ln V is −4.41 eV and its dE/dP is 28.1 meV per GPa."]}, "run_times": {"this_property": ["r²SCAN relaxation in a fixed cell, 5 runs (8 atoms, 441 k-points): from 8 s (1 step) to 13 s (3 steps) on 4 vCPUs (AMD EPYC), summing to 50 s.", "r²SCAN single point with band energies, 3 runs (8 atoms, 128 k-points, bands at 47 k-points): 6 s each on 4 vCPUs (AMD EPYC), summing to 18 s.", "Together these used 4.5 vCPU-minutes."]}}